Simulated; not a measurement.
{"formula": "HfCd", "space_group": "P4/nmm", "property": "plasma frequency and Fermi velocity", "method": {"name": "r²SCAN", "program": "The DFT code and BoltzTraP2 26.3.1", "known_error": "In our tests on 28 metals, its plasma frequencies missed the measured ones by 13% in the median and were mostly too high, most of all in the magnets Fe and FeSn, at 1.7 and 2.6 times the measured."}, "notes": ["BoltzTraP2 interpolated the bands from 528 irreducible k-points. The sums over the Fermi surface are at 300 K, without spin–orbit coupling. The plasma frequency is Drude's, unscreened. All electrons are taken to have one mean free path λ, which isn't calculated. Correlations that make electrons heavier are left out."], "structure": {"origin_choice": 2, "cell": {"a": 3.056, "c": 9.123}, "sites": [["Hf", "2c", 0.25, 0.25, 0.1191], ["Cd", "2c", 0.25, 0.25, 0.6218]], "relaxed_in": "r²SCAN", "starting_structure": "a calculated one from the Materials Project"}, "values": {"plasma_frequency_eV": 4.64, "rms_fermi_velocity_1e5_m_per_s": 5.97, "resistivity_times_mean_free_path_1e-16_ohm_m2": 15.6, "lowest_plasma_frequency_eV": 4.1, "highest_plasma_frequency_eV": 4.89, "resistivity_times_mean_free_path_along_best_axis_1e-16_ohm_m2": 14.3, "resistivity_times_mean_free_path_along_worst_axis_1e-16_ohm_m2": 19.2}, "ground_state": {"method": "r²SCAN", "program": "dft", "energy_above_hull_meV_per_atom": 0, "magnetic_order": "none"}, "notes_on_the_results": {"notes": ["The plasma frequency is 4.89 eV in the ab plane and 4.10 along c, with a root mean square of 4.64. On their own k-mesh, these sums have 0.49 states per eV and atom at the Fermi level.", "The resistivity times λ is 14.3 × 10⁻¹⁶ Ω m² in the ab plane and 19.2 along c, with a harmonic mean of 15.6."]}, "run_times": {"this_property": ["r²SCAN single point with band energies, 5 runs (4 atoms, 486 k-points): from 8 s (bands at 98 k-points) to 20 s (bands at 528 k-points) on 4 vCPUs (AMD EPYC), summing to 74 s.", "BoltzTraP2, band interpolation and Boltzmann transport, 3 runs (4 atoms, 4 bands): from 12 s (98 irreducible k-points) to 14 s (216 irreducible k-points) on 4 vCPUs (AMD EPYC), summing to 39 s.", "Together these used 7.5 vCPU-minutes."]}}